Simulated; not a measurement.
{"formula": "Ba4Ta2O9", "space_group": "P6_3/m", "property": "surface energy and band edges", "of": {"face": "(1 0 -1 4)", "termination": "2 O, with O at 0.12 Å beneath it as cut"}, "method": {"name": "r²SCAN on a slab", "program": "dft"}, "notes": ["The cut parts a slightly buckled plane of atoms, and a face that ends in the whole plane can have very different values.", "The cut breaks 15.9 Ba–O (2.63 to 3.36 Å) and 3.7 Ta–O (2.15 Å) bonds per nm², for the two new faces together.", "The slab is bare and stoichiometric. A learned potential (PET-OMat) chose its cut and starting positions, from which r²SCAN relaxed it, with its middle held.", "The values leave out spin–orbit coupling.", "The remaining notes are on the crystal's structure and ground state.", "In a wide-gap oxide of Ti, V, Nb, Ta, Mo or W, the gap in r²SCAN is typically 0 to 15% below the measured edge of absorption, by our tests."], "caution": "Some of these results are doubtful; see the notes after them.", "structure": {"cell": {"a": 6.095, "c": 16.527}, "sites": [["Ba", "2a", 0, 0, 0.25], ["Ba", "2b", 0, 0, 0], ["Ba", "4f", "1/3", "2/3", 0.1336], ["Ta", "4f", "1/3", "2/3", 0.6596], ["O", "6h", 0.4738, 0.046, 0.25], ["O", "12i", 0.109, 0.3562, 0.6084]], "relaxed_in": "r²SCAN", "starting_structure": "a calculated one from the Materials Project", "slab": {"atoms": 180, "thickness_A": 19.5, "surface_cell": {"a": 6.09, "b": 26.81, "gamma": 90.0}}}, "values": {"surface_energy_J_per_m2": null, "ionisation_energy_eV": null, "electron_affinity_eV": null}, "ground_state": {"method": "r²SCAN", "program": "dft", "energy_above_hull_meV_per_atom": 0, "magnetic_order": "none"}, "notes_on_the_results": {"notes": ["More than 3.5 Å below the face, neighbouring atoms move 0.5 Å against each other as the slab relaxes, so it may no longer be a piece of this crystal. So its figures are unreliable, and none is given as a value."], "on_the_method": {"known_error": "None applies, since it gives no value."}}, "run_times": {"this_property": ["The learned potential PET-OMat, first guess at the structure, which DFT may not use (30 atoms): 13 s on 4 vCPUs (AMD EPYC).", "The learned potential PET-OMat, screening and relaxations of candidate slabs, 4 runs: from 2.4 min (at most 128 atoms, 1 face) to 10 min (at most 128 atoms, 11 faces) on 16 vCPUs, summing to 23 min.", "r²SCAN relaxation in a fixed cell, 6 runs (cell with vacuum): from 3.2 min (60 atoms, 6 k-points, 8 steps) to 93 min (180 atoms, 3 k-points, 24 steps) on 16 vCPUs, summing to 2.3 h.", "r²SCAN single point, 8 runs: from 19 s (60 atoms, 16 k-points) to 15 min (180 atoms, 4 k-points, cell with vacuum) on 16 vCPUs, summing to 27 min.", "r²SCAN single point, 3 runs: from 19 s (30 atoms, 32 k-points) to 2.8 min (60 atoms, 2 k-points, cell with vacuum) on 4 vCPUs (AMD EPYC), summing to 3.5 min.", "r²SCAN single point with band energies, 3 runs (cell with vacuum): from 5.0 min (90 atoms, 8 k-points, bands at 14 k-points) to 21 min (180 atoms, 4 k-points, bands at 11 k-points) on 16 vCPUs, summing to 35 min.", "r²SCAN single point with band energies, 2 runs (30 atoms, bands at 1 k-point): 13 s (18 k-points) and 13 s (32 k-points) on 4 vCPUs (AMD EPYC).", "HSE06 single point with band energies (30 atoms, 18 k-points, bands at 1 k-point): 99 s on 16 vCPUs (AMD EPYC).", "HSE06 single point, 2 runs (60 atoms, cell with vacuum): 21 min (2 k-points) and 22 min (4 k-points) on 16 vCPUs.", "Together these used 71 vCPU-hours.", "These runs were for 3 cuts of its faces together."]}}